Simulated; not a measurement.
{"formula": "ScZrFe", "space_group": "C2/m", "property": "magnetic ordering temperature, exchange couplings and magnons", "method": {"name": "r²SCAN linear response, with a classical Monte Carlo", "program": "The DFT code and UppASD 6.0.2"}, "notes": ["These values belong to the calculated collinear order, which may well not be the real one, and another order would have others.", "The spins are turned slightly, with all the electrons free to relax, and the energy is mapped on E = −Σ J e·e over pairs of unit vectors, so a positive J favours parallel spins.", "The Curie–Weiss temperature is much rougher than an ordering temperature, and can have the wrong sign where couplings compete.", "A coupling's neighbours are the number of such pairs that an atom of its first site has, on average.", "The remaining notes are on the crystal's structure and ground state.", "r²SCAN puts the magnetic metals Cr, Fe and Co too low in energy beside many of their compounds, so one that has been made can seem unstable, most of all where that element is among its competing phases.", "r²SCAN can give a metal moments that are too large, or that the real one lacks, and can choose the wrong order."], "caution": "Some of these results are doubtful; see the notes after them.", "values": {"neel_temperature_K": 575, "mean_field_temperature_K": 1130, "curie_weiss_temperature_K": 917, "model_keeps_the_order": true, "magnon_bandwidth_meV": 836, "fastest_magnon_speed_km_per_s": 49, "slowest_magnon_speed_km_per_s": 30, "mean_spins_with_what_they_induce_μB": {"Fe": 1.39}, "chief_couplings": [{"pair": "Fe–Fe", "distance_Å": 2.31, "neighbours": 1, "spins": "parallel", "J_meV": 174.3}, {"pair": "Fe–Fe", "distance_Å": 3.38, "neighbours": 2, "spins": "parallel", "J_meV": 46.3}, {"pair": "Fe–Fe", "distance_Å": 4.1, "neighbours": 2, "spins": "parallel", "J_meV": -15.1}, {"pair": "Fe–Fe", "distance_Å": 4.51, "neighbours": 2, "spins": "opposed", "J_meV": -11.6}, {"pair": "Fe–Fe", "distance_Å": 6.58, "neighbours": 2, "spins": "opposed", "J_meV": -2.1}, {"pair": "Fe–Fe", "distance_Å": 6.58, "neighbours": 4, "spins": "opposed", "J_meV": -0.3}, {"pair": "Fe–Fe", "distance_Å": 6.76, "neighbours": 2, "spins": "parallel", "J_meV": 3.8}, {"pair": "Fe–Fe", "distance_Å": 7.14, "neighbours": 2, "spins": "parallel", "J_meV": -2.3}, {"pair": "Fe–Fe", "distance_Å": 7.14, "neighbours": 2, "spins": "parallel", "J_meV": 0.9}]}, "structure": {"cell": {"a": 11.26, "b": 3.381, "c": 7.627, "beta": 125.08}, "sites": [["Sc", "4i", 0.1631, 0, 0.0743], ["Zr", "4i", 0.4055, 0, 0.6217], ["Fe", "4i", 0.1109, 0, 0.6652]], "relaxed_in": "r²SCAN", "starting_structure": "a calculated one from the Alexandria database"}, "ground_state": {"method": "r²SCAN", "program": "dft", "energy_above_hull_meV_per_atom": 134, "magnetic_order": "antiferromagnetic"}, "notes_on_the_results": {"notes": ["In this calculation it is a metal. The moment on Zr (0.43 μB) counts as induced, and not as a spin. Induced moments are by Hirshfeld's partitioning.", "All of one atom's couplings add up to: Fe +293 meV. In such a sum each counts as positive where it favours this order. The model fades them out between 12 and 24 Å, and each sum is of the faded ones, though the chief couplings are given whole. In the model, parallel spins lie 28 meV per spin above this order, with the structure held.", "In the model this order is stable against every small turn, so no spiral, canting or other order lies lower.", "The magnons are from linear spin-wave theory without anisotropy. The higher magnons would be broadened by the electrons' spin flips.", "The response is on a k-mesh of 432 points, with a smearing of 0.1 eV.", "A metal's distant couplings converge slowly. In our test on 142 metals of up to 16 atoms, by the force theorem, a k-mesh 1.5 times as fine, with the couplings faded out by 36 Å, changed the mean-field temperature by a median 1%. It changed those stiffnesses and magnon speeds that we would give as values by a median 3%, and one in ten by over 14%, and it reversed the order's stability against small turns in 9 of the metals."]}, "run_times": {"this_property": ["r²SCAN single point (12 atoms, 80 k-points, spin-polarised, light settings): 18 s on 4 vCPUs (Intel Xeon).", "r²SCAN single point with exchange couplings (12 atoms, 432 k-points, spin-polarised): 25 min on 16 vCPUs (Intel Xeon).", "UppASD, classical Heisenberg Monte Carlo temperature scan with the model's ground state and spin waves (4 spins and 1,970 couplings per cell, supercells of some thousands of spins): 8.7 min on 2 vCPUs (AMD EPYC).", "Together these used 6.8 vCPU-hours."]}}